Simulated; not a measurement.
{"formula": "Cs2CdTe2", "space_group": "Ibam", "property": "phonon spectrum", "method": {"name": "harmonic phonons by finite displacements in r²SCAN+rVV10", "program": "The DFT code for the forces and phonopy 4.13 for the interpolation, with our own scripts for the force constants and sums", "known_error": "In our tests of r²SCAN on insulators without moments, the highest optical frequency at Γ, without any longitudinal shift, was typically 1.3% from the measured one (91 crystals) and the entropy at 298 K 1.2% (62), with nine in ten within about 6 and 4%, but one soft polar mode was 30% too low."}, "notes": ["The force constants are from frozen waves at 5 distinct wavevectors, on a superlattice that is at least 14 Å across.", "The LO–TO splitting is from Born charges and ε∞ found by perturbation theory with r²SCAN.", "The sums over the modes are given whether or not the crystal survives to each temperature, and leave out anharmonicity and thermal expansion.", "An instability between the calculated wavevectors could be missed, as could a weak one to a uniform strain.", "The Debye temperature is that of a Debye spectrum with the same mean frequency, and can lie far from the usual one, which rests on the sound waves.", "The dispersion's lines are in the reciprocal axes of the conventional cell, and run from Γ up to the wave that doubles the primitive cell. A point with * is interpolated, which is least sure for the lowest branches, and can make a real mode imaginary. At ζ = 0 the longitudinal modes have their shift for that direction.", "Wavevectors q are in the reciprocal axes of the conventional cell. After ≡ comes the shortest equivalent one.", "The values leave out spin–orbit coupling.", "The remaining notes are on the crystal's structure and ground state.", "The gap in r²SCAN+rVV10 is typically 20 to 30% too narrow, by our tests.", "With spin–orbit coupling a gap in r²SCAN+rVV10 is usually too narrow, so it needn't be nearer the real one than the gap without."], "caution": "Some of these results are doubtful; see the notes after them.", "values": {"has_imaginary_modes": null, "highest_frequency_cm-1": 158, "optical_frequencies_at_gamma_cm-1": [39, 41, 44, 44, 47, 49, 50, 52, 58, 58, 59, 59, 60, 62, 63, 71, 74, 76, 81, 106, 113, 117, 122, 122, 131, 137, 156], "frequencies_at_zone_boundary_cm-1": {"q = (0, 0, 1) ≡ (0, 1, 0)": [7, 11, 16, 37, 40, 41, 47, 49, 52, 52, 55, 57, 58, 59, 61, 62, 64, 69, 70, 72, 72, 78, 106, 112, 117, 122, 124, 135, 148, 156], "q = (1/2, 1/2, 0)": [16, 25, 33, 37, 40, 42, 42, 45, 51, 52, 52, 53, 57, 59, 62, 64, 65, 68, 70, 72, 76, 82, 106, 113, 117, 122, 124, 135, 141, 158], "q = (0, 1/2, 1/2)": [28, 28, 34, 34, 40, 40, 43, 43, 52, 52, 55, 55, 59, 59, 61, 61, 65, 65, 69, 69, 72, 72, 115, 115, 117, 117, 134, 134, 148, 148], "q = (1/2, 0, 1/2)": [32, 32, 37, 37, 39, 39, 45, 45, 50, 50, 51, 51, 55, 55, 65, 65, 68, 68, 70, 70, 73, 73, 115, 115, 117, 117, 135, 135, 144, 144]}, "dispersion_cm-1": {"(ζ, 0, 0)": {"ζ = 0": [0, 0, 0, 39, 41, 44, 44, 47, 49, 50, 52, 58, 58, 59, 59, 60, 62, 71, 71, 74, 81, 83, 106, 113, 117, 122, 122, 137, 143, 156], "ζ = 1/2*": [16, 22, 33, 37, 41, 41, 43, 44, 48, 52, 54, 56, 57, 59, 60, 64, 68, 68, 69, 73, 74, 82, 106, 113, 117, 122, 124, 137, 140, 158], "ζ = 1": [7, 11, 16, 37, 40, 41, 47, 49, 52, 52, 55, 57, 58, 59, 61, 62, 64, 69, 70, 72, 72, 78, 106, 112, 117, 122, 124, 135, 148, 156]}, "(0, ζ, 0)": {"ζ = 0": [0, 0, 0, 39, 41, 44, 44, 49, 49, 50, 52, 58, 58, 59, 59, 60, 62, 63, 71, 76, 81, 85, 106, 113, 117, 122, 122, 131, 150, 156], "ζ = 1/2*": [4, 8, 26, 28, 41, 43, 44, 48, 51, 54, 54, 57, 57, 58, 59, 60, 63, 68, 68, 74, 79, 80, 106, 112, 117, 122, 123, 133, 149, 156], "ζ = 1": [7, 11, 16, 37, 40, 41, 47, 49, 52, 52, 55, 57, 58, 59, 61, 62, 64, 69, 70, 72, 72, 78, 106, 112, 117, 122, 124, 135, 148, 156]}, "(0, 0, ζ)": {"ζ = 0": [0, 0, 0, 39, 41, 44, 44, 47, 49, 50, 52, 58, 58, 59, 60, 62, 63, 64, 71, 74, 76, 81, 106, 113, 117, 122, 131, 137, 149, 156], "ζ = 1/2*": [23, 26, 33, 34, 40, 42, 43, 50, 51, 52, 53, 55, 56, 57, 62, 64, 66, 68, 68, 69, 70, 72, 116, 116, 117, 117, 134, 136, 145, 150], "ζ = 1": [7, 11, 16, 37, 40, 41, 47, 49, 52, 52, 55, 57, 58, 59, 61, 62, 64, 69, 70, 72, 72, 78, 106, 112, 117, 122, 124, 135, 148, 156]}}, "density_of_states": {"bin_width_cm-1": 10, "percent_of_modes": [0, 2, 4, 9, 13, 18, 16, 9, 1, 0, 2, 9, 4, 6, 3, 3]}, "mean_frequency_cm-1": 73, "mean_frequency_by_element_cm-1": {"Cs": 52, "Cd": 96, "Te": 81}, "debye_temperature_of_the_mean_frequency_K": 139, "widest_gap_cm-1": 21, "branch_groups": [{"branches": 22, "range_cm-1": [0, 85], "kinetic_energy_percent": {"Cs": 54, "Te": 33, "Cd": 13}}, {"branches": 8, "range_cm-1": [106, 158], "kinetic_energy_percent": {"Te": 58, "Cd": 40}}], "zero_point_energy_meV_per_atom": 13.5, "vibrational_free_energy_meV_per_atom": {"50 K": 11, "100 K": -1, "200 K": -40, "298 K": -91, "600 K": -292, "1000 K": -619}, "vibrational_entropy_J_per_K_mol_atoms": {"50 K": 14.5, "100 K": 28.6, "200 K": 44.9, "298 K": 54.6, "600 K": 72.0, "1000 K": 84.7}, "isochoric_heat_capacity_J_per_K_mol_atoms": {"50 K": 17.5, "100 K": 22.4, "200 K": 24.3, "298 K": 24.6, "600 K": 24.9, "1000 K": 24.9}, "isochoric_specific_heat_at_298_K_J_per_g_K": 0.194, "mean_on_site_force_constant_N_per_m": {"Cs": 23, "Cd": 73, "Te": 60}, "rms_displacement_along_one_axis_at_298_K_Å": null, "rms_displacement_along_one_axis_at_0_K_Å": null, "rms_displacement_by_axis_at_298_K_Å": null}, "structure": {"cell": {"a": 7.908, "b": 15.341, "c": 7.398}, "sites": [["Cs", "8j", 0.1774, 0.3564, 0], ["Cd", "4a", 0, 0, 0.25], ["Te", "8j", 0.1907, 0.1042, 0]], "relaxed_in": "r²SCAN+rVV10", "starting_structure": "a calculated one, made by putting other elements into a structure from the Materials Project or the Crystallography Open Database and relaxing it with the learned potential PET-OMat"}, "ground_state": {"method": "r²SCAN+rVV10", "program": "dft", "energy_above_hull_meV_per_atom": 0, "magnetic_order": "none"}, "notes_on_the_results": {"notes": ["The mode of 7 cm⁻¹ at the zone-boundary point q = (0, 0, 1) ≡ (0, 1, 0) is within the calculation's noise of zero, and so might be imaginary.", "The optical frequencies at Γ are without the shift of the longitudinal modes, which takes none above the highest.", "The zone's boundary is listed only where a wave doubles the cell. The softest mode there has 42% of its kinetic energy on Te, 39% on Cs and 19% on Cd, and moves the atoms mostly along c.", "A mode at Γ or on the zone's boundary is too soft, beside the calculation's noise, to be sure of its frequency or that it's real, so the displacements are unsettled and may be far off, and the sums at 50 to 200 K are less sure than the rest."]}, "run_times": {"this_property": ["r²SCAN+rVV10 single point, 42 runs: from 15 s (10 atoms, 64 k-points) to 96 s (20 atoms, 32 k-points) on 16 vCPUs (Intel Xeon), summing to 27 min.", "r²SCAN DFPT permittivity and Born charges with their ground state (10 atoms, 32 k-points, further k-points of its own for the field's response): 1.7 min on 4 vCPUs (Intel Xeon 6975P-C).", "phonopy, phonon spectrum and thermal properties from given force constants (10 atoms): 2 s on 4 vCPUs (Intel Xeon).", "phonopy, phonon density of states from given force constants (10 atoms): 2 s on 4 vCPUs (Intel Xeon).", "phonopy, phonon dispersion from given force constants (10 atoms): 1 s on 4 vCPUs (Intel Xeon).", "Together these used 7.2 vCPU-hours."]}}